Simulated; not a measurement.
{"formula": "C8H8ClN3O5Ru", "space_group": "P-1", "property": "effective masses", "method": {"name": "r²SCAN+rVV10 without spin–orbit coupling or phonons, as the bare bands' conductivity masses, averaged over each edge's carriers at 300 K", "program": "The DFT code and BoltzTraP2 26.3.1"}, "notes": ["A carrier's mass is the harmonic mean over directions.", "The distance to the next band is the least at one k-point, among the states within 0.1 eV of the edge.", "A density-of-states mass gives the effective density of states at 300 K, and can lie under the conductivity mass where a band isn't parabolic.", "Values are capped at 50 mₑ. A heavier mass is only rough, and the interpolation's noise can make it far too light.", "Coordinates of k are in the reciprocal axes of the conventional cell.", "The remaining notes are on the crystal's structure and ground state.", "In a crystal of molecules, the gap in r²SCAN+rVV10 was typically 35 to 45% narrower than by G₀W₀ in our tests."], "structure": {"cell": {"a": 6.274, "b": 7.887, "c": 11.509, "alpha": 95.46, "beta": 89.7, "gamma": 93.92}, "sites": [["Ru", "2i", 0.0169, 0.2162, 0.2334], ["C", "2i", 0.0065, 0.4379, 0.6489], ["C", "2i", 0.1668, 0.2836, 0.105], ["C", "2i", 0.1864, 0.5079, 0.3975], ["C", "2i", 0.1998, 0.8972, 0.8602], ["C", "2i", 0.1893, 0.0061, 0.225], ["C", "2i", 0.263, 0.737, 0.128], ["C", "2i", 0.2807, 0.2968, 0.6933], ["C", "2i", 0.2935, 0.4556, 0.7548], ["O", "2i", 0.1307, 0.8799, 0.1424], ["O", "2i", 0.2639, 0.3255, 0.0263], ["O", "2i", 0.3388, 0.9643, 0.9144], ["O", "2i", 0.3425, 0.9925, 0.2891], ["O", "2i", 0.4079, 0.2956, 0.4002], ["N", "2i", 0.0992, 0.2885, 0.6278], ["N", "2i", 0.1233, 0.5417, 0.7264], ["N", "2i", 0.2323, 0.3563, 0.3566], ["H", "2i", 0.045, 0.1887, 0.57], ["H", "2i", 0.1878, 0.6503, 0.0587], ["H", "2i", 0.2676, 0.6747, 0.2084], ["H", "2i", 0.2844, 0.5848, 0.463], ["H", "2i", 0.3826, 0.1917, 0.6906], ["H", "2i", 0.4124, 0.5114, 0.8169], ["H", "2i", 0.4054, 0.1736, 0.3639], ["H", "2i", 0.4242, 0.7791, 0.1033], ["Cl", "2i", 0.1643, 0.882, 0.5945]], "relaxed_in": "r²SCAN+rVV10", "starting_structure": "a measured one from the Crystallography Open Database"}, "values": {"electron_mass_mₑ": 7.2, "electron_masses_by_direction_mₑ": {"along a": 2.4, "at 2° from the normal to the ac plane": "over 50", "at 2° from c": "over 50"}, "electron_density_of_states_mass_mₑ": 9.0, "effective_density_of_conduction_states_at_300_K_per_cm3": 6.8e+20, "conduction_bottom_at": "zone-boundary point k = (0.5, −0.5, 0.5)", "distance_to_the_next_conduction_band_eV": 0.37, "hole_mass_mₑ": 14, "hole_masses_by_direction_mₑ": {"at 2° from a": 6.7, "at 2° from c": 18, "at 2° from the normal to the ac plane": "over 50"}, "hole_density_of_states_mass_mₑ": 8.8, "effective_density_of_valence_states_at_300_K_per_cm3": 6.6e+20, "valence_top_at": "zone-boundary point k = (0, 0.5, 0)", "distance_to_the_next_valence_band_eV": 0.16}, "ground_state": {"method": "r²SCAN+rVV10", "program": "dft", "energy_above_hull_meV_per_atom": 246, "magnetic_order": "none"}, "notes_on_the_results": {"notes": ["Electrons, whose edge lies at the zone-boundary point k = (0.5, −0.5, 0.5): 2.41 mₑ along a, 360 at 2° from the normal to the ac plane and 640 at 2° from c, with a harmonic mean of 7.15. Their density-of-states mass, with all bands and valleys, is 8.99 mₑ. At the edge's own wavevector, the next band lies 0.50 eV higher. Among the states within 0.1 eV of the edge, that vertical distance falls to about 0.37 eV.", "Holes, whose edge lies at the zone-boundary point k = (0, 0.5, 0): 6.66 mₑ at 2° from a, 18.1 at 2° from c and 180 at 2° from the normal to the ac plane, with a harmonic mean of 14.2. Their density-of-states mass, with all bands and valleys, is 8.84 mₑ. At the edge's own wavevector, the next band lies 0.27 eV lower. Among the states within 0.1 eV of the edge, that vertical distance falls to about 0.16 eV."], "on_the_method": {"known_error": "We have no test on crystals of molecules or on bands as narrow as its electrons' and holes', whose masses depend strongly on the functional, and whose real carriers often hop as small polarons."}}, "run_times": {"this_property": ["r²SCAN+rVV10 single point with band energies, 4 runs (52 atoms, 18 k-points): from 16 s (bands at 58 k-points) to 57 s (bands at 320 k-points) on 16 vCPUs (AMD EPYC), summing to 2.7 min.", "BoltzTraP2, band interpolation and Boltzmann transport (52 atoms, 5 bands, 259 irreducible k-points): 2 s on 4 vCPUs (Intel Xeon).", "Together these used 43 vCPU-minutes."]}}